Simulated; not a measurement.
{"formula": "Nb7Mo5", "space_group": "Cmmm", "property": "orbital make-up of the electronic states", "method": {"name": "r²SCAN, with Löwdin's projections of the states", "program": "our DFT code", "known_error": "In our tests on 61 crystals, our DFT code and VASP agreed within 0.05 eV on a centre and 1 point on a share nine times in ten, but another choice of orbitals often changes a share by 10 to 60% of itself, and typically moves a centre by 0.1 eV, or by 0.3 for an early metal's d and 0.7 for a metal's p."}, "notes": ["Our DFT code projects the states on free atoms' orbitals, made orthogonal by Löwdin's method, and our own script averages over energy, so counts and shares are approximate.", "A shell's centre is the mean energy of the middle 80% of its filled states, over all its element's atoms, and its marks are the means around their 10% and 90% points. Its count includes its share of the bonds, so a formally empty shell has one too.", "Energies are from the Fermi level, and states are counted down to −17 eV. A shell may have gaps between its marks, so its centre is a mean and needn't be a level. Weight in a distant band can pull a mark far out, and the centre too.", "Densities of states are of both spins, and are converged to about 5%, except beside narrow peaks and in dips. Those at the Fermi level are averaged over about 0.1 eV, so beside a steep edge they take in its tail.", "The rest of the states lies in shells that aren't named, such as most elements' outer s, or in no orbital, as between the atoms. Most metals' empty p shells aren't projected on, so their neighbours' counts and shares take in part of that weight."], "structure": {"cell": {"a": 6.481, "b": 19.431, "c": 3.22}, "sites": [["Nb", "2a", 0, 0, 0], ["Nb", "4i", 0, 0.1703, 0], ["Nb", "8q", 0.2425, 0.4161, 0.5], ["Mo", "2b", 0.5, 0, 0], ["Mo", "4f", 0.25, 0.25, 0.5], ["Mo", "4i", 0, 0.3312, 0]], "relaxed_in": "r²SCAN", "starting_structure": "a calculated one from the Alexandria database"}, "values": {"filled_shells": {"Nb 4d": {"electrons_per_atom": 4.2, "centre_eV": -1.89, "lower_mark_eV": -3.6, "upper_mark_eV": -0.4}, "Mo 4d": {"electrons_per_atom": 5.2, "centre_eV": -2.15, "lower_mark_eV": -3.8, "upper_mark_eV": -0.6}}, "states_at_the_fermi_level_per_eV_per_atom": 0.7, "mean_states_per_eV_per_atom_in_ranges_from_the_fermi_level": {"−1.5 to 0 eV": 1.25, "−0.3 to 0 eV": 0.93, "0 to 0.3 eV": 0.6, "0 to 1.5 eV": 0.54}, "shares_at_the_fermi_level_percent": {"Nb 4d": 54, "Mo 4d": 29, "the rest": 17}, "states_at_the_fermi_level_per_eV_per_atom_of_its_element": {"Nb 4d": 0.64, "Mo 4d": 0.49}}, "ground_state": {"method": "r²SCAN", "program": "our DFT code", "energy_above_hull_meV_per_atom": 39, "magnetic_order": "none"}, "notes_on_the_results": {"notes": ["Within 1.5 eV of the Fermi level the density of states, per eV and atom and averaged over about 0.1 eV, is highest (1.63) at −0.65 eV. It stays above half of that from −2.43 to −0.08 eV, which reaches beyond those 1.5 eV. Within 1.5 eV of the Fermi level it is lowest (0.45) at +0.55 eV."]}, "run_times": {"this_property": ["Our DFT code, r²SCAN single point with density of states (12 atoms, 396 k-points, 2,420-point k-mesh for the density of states): 38 s on 16 vCPUs (AMD EPYC)."]}}